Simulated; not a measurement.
{"formula": "NH4GaF4", "space_group": "I4/mcm", "property": "Bader charges", "method": {"name": "r²SCAN+rVV10, with Bader's analysis of the density", "program": "our DFT code", "known_error": "In our tests on over 100 crystals, our DFT code's and VASP's mean charges of an element differed by 0.01 e in the median, and by about 0.3 e at most, in perchlorates, where our DFT code's match a calculation with all the electrons."}, "notes": ["A Bader charge is not an oxidation state: in a salt it's usually smaller, and in an alloy it also counts how the atoms share the space.", "Our own script averages the atoms' charges, and gives any maximum of the density on a bond between two like atoms of a non-metal or metalloid to those atoms.", "The remaining notes are on the crystal's structure and ground state.", "A real form can lie above another if it is made at high pressure or temperature. DFT can also misrank two forms, as r²SCAN puts rutile above anatase, and hcp Co above bcc.", "The gap in r²SCAN+rVV10 is typically 20 to 30% too narrow, by our tests."], "values": {"mean_charges_e": {"N": -1.12, "H": 0.51, "Ga": 2.21, "F": -0.78}, "mean_basin_volumes_Å3": {"N": 13.9, "H": 2.6, "Ga": 6.4, "F": 13.8}}, "structure": {"cell": {"a": 5.218, "c": 12.646}, "sites": [["N", "4b", 0, 0.5, 0.25], ["H", "16l", 0.1123, 0.6123, 0.2026], ["Ga", "4c", 0, 0, 0], ["F", "8f", 0, 0, 0.1452], ["F", "8h", 0.1825, 0.6825, 0]], "relaxed_in": "r²SCAN+rVV10", "starting_structure": "a calculated one from the Materials Project"}, "ground_state": {"method": "r²SCAN+rVV10", "program": "our DFT code", "energy_above_hull_meV_per_atom": 26, "magnetic_order": "none"}, "notes_on_the_results": {"notes": ["The remaining notes are on the crystal's structure and ground state.", "The crystal lies 26 meV per atom above another structure of this formula, one built by analogy with a form of NH₄AlF₄, in space group P4_2/mbc."]}, "run_times": {"this_property": ["Our DFT code, r²SCAN+rVV10 single point with Bader charges (20 atoms, 200 k-points): 18 s on 4 vCPUs (AMD EPYC)."]}}